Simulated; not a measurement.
{"formula": "SrMgSn", "space_group": "Pnma", "property": "Mössbauer parameters", "of": {"nucleus": "119Sn"}, "method": {"name": "r²SCAN", "program": "dft", "known_error": "These runs use's own PAW data, which differ from the ground state's."}, "notes": ["The parameters are for atoms at rest. Velocities are for the γ ray of 23.87 keV. The splitting has the sign of eQVzz, for the excited level's tabulated quadrupole moment Q of −132 mb (Stone, IAEA, INDC(NDS)-0833, 2021).", "The isomer shift is against CaSnO₃ or SnO₂, from the density at the nucleus by a straight line that is fitted to the measured shifts of 27 sites. How well it ranks similar crystals hasn't been tested.", "Spin–orbit coupling is left out, which can move the gradients at and beside Sn. In our tests it moved some heavy elements' by next to nothing, and Bi's in Bi₂Se₃ by over half."], "caution": "The crystal's structure or ground state is in some doubt; see the notes after the results.", "values": {"sites": {"Sn": {"isomer_shift_mm_per_s": 1.79, "quadrupole_splitting_mm_per_s": -0.68, "Vzz_1e21_V_per_m2": 7.89, "asymmetry": 0.47, "Vzz_axis": "towards a neighbouring Mg"}}}, "structure": {"cell": {"a": 8.207, "b": 4.887, "c": 8.863}, "sites": [["Sr", "4c", 0.011, 0.25, 0.1892], ["Mg", "4c", 0.1469, 0.25, 0.5674], ["Sn", "4c", 0.2788, 0.25, 0.8929]], "relaxed_in": "r²SCAN", "starting_structure": "a measured one from the Crystallography Open Database"}, "ground_state": {"method": "r²SCAN", "program": "dft", "energy_above_hull_meV_per_atom": 0, "magnetic_order": "none"}, "notes_on_the_results": {"notes": ["By Löwdin's projections in the DFT code, Sn's valence shell holds 1.45 s and 3.87 p electrons, of which the p orbital along the axis of Vzz holds 1.26 electrons, and the two across it 1.30 each on average. These counts move charge from anions to cations, so they compare only between sites with like neighbours, and to about 0.03 electron. In our tests an imbalance of under 0.2 electron followed the gradient poorly. In a few test crystals an s electron was worth about +3.6 mm/s of shift, and a p electron −0.4.", "The remaining notes are on the crystal's structure and ground state.", "The ground state's bands, in r²SCAN, touch or overlap only slightly, and that functional can close a real gap."]}, "run_times": {"this_property": ["r²SCAN single point with electric field gradients (12 atoms, 540 k-points): 2.7 min on 4 vCPUs (Intel Xeon).", "r²SCAN single point with electric field gradients on a coarser k-mesh as a check (12 atoms, 240 k-points): 48 s on 4 vCPUs (Intel Xeon).", "r²SCAN single point (12 atoms, 108 k-points): 22 s on 4 vCPUs (Intel Xeon).", "Together these used 16 vCPU-minutes."]}}